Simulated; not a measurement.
{"material": "amorphous Zr₂Al₂O₇", "defect": "Ag in place of Al", "method": "These results are calculated by density functional theory, in the hybrid HSE06 unless a key names another functional. The film is modelled by 6 periodic cells, with no surface, which were chosen from 8 for a low energy and a wide gap. First the learned potential PET-MAD-S 1.6 quenched them from the melt at about 60 K/ps, with springs to keep hot anions from pairing. r²SCAN then aged each by keeping whichever of over 100 local disturbances lowered it, and r²SCAN+rVV10 relaxed it to zero stress. Plain r²SCAN then relaxed its atoms once more. Each site is a random Al atom of a cell. The film only relaxes about the defect, and isn't melted or annealed with it, so an impurity that was there during growth may be bonded otherwise. Our plane-wave PAW DFT code relaxed each charge at fixed volume and spin, first in r²SCAN (500 eV) from distorted starts and from the neighbouring charges' structures, and then in HSE06 (450 eV) from the best of those, at Γ. Spin–orbit coupling and zero-point motion are left out. Charged cells have Kumagai and Oba's correction, and vertical levels that of Gake et al., both in our own code, with the film's dielectric constants from perturbation theory in r²SCAN, at Γ in one to three of its cells.", "known_error": "In our tests, mostly on vacancies, H and main-group guests in oxides and nitrides, a site's thermodynamic level in HSE06 moved by 0.05 eV in VASP at the same structures (root mean square), by 0.2 in a cell four times as large, and by 0.2 with 60% more starts, which moved a mean of six sites by 0.1. Most hardly moved, and a few by 1 eV or more. Those starts moved HSE06's vertical levels by 0.4 eV, and formation energies in both HSE06 and r²SCAN by 0.2, apart from two sites in Si₃N₄. Where we compared them, HSE06's gaps of such cells lay from about 1.5 eV under measured ones (SiO₂ and AlN) to about 1 over (Nb₂O₅), so whether a level near an edge is in a real film's gap isn't settled.", "check_against_measurements": "In HSE06, eleven vertical levels in amorphous oxides were 0.9 eV from measured absorption, photoemission and detrapping energies (root mean square), which misses our bar of 0.6, though an absorption also has the attraction that these leave out. The error in a change was 1.2 eV, against 2.1 for predicting none. HSE06's thermodynamic levels in two silicate glasses failed against redox potentials in melts: under 80% of pairs were in order, and changes were worse than predicting none. A melt compensates each charge and these cells don't, and the errors follow the defect's charge, by about 1 eV for each unit.", "definitions": "A level is the Fermi level at which two relaxed charges are equal in energy, whatever barrier lies between them. A vertical level keeps the atoms of its first charge, and has no attraction between electron and hole. Each method's edges are its own highest filled and lowest empty levels of the same cell with nothing added. They can be tail states, and they and the film's own traps can lie on the miscoordinated atoms that a fast quench leaves. U is the level at which a charge gains an electron less that at which it loses one. It is given only at sites where every carrier is on or beside the defect, and the spin on the Ag changes in both steps with no bond between anions made or broken, so its mean needn't be the difference of the mean levels. A carrier counts as spread if under about half of it lies in a sphere of 15 atoms' volume. So small a cell can't hold a shallow, hydrogen-like state. A state with no unpaired electron is spin-restricted. Each method has its own state of each charge, which is the lowest that it found, except that one with a spread carrier has to be 0.7 eV lower to count, and one with a carrier trapped elsewhere 0.5 eV. Charges that weren't tried can be lower, as the film itself can trap further carriers. A bond is any contact within 0.45 Å of the covalent radii's sum that no third atom bridges at over 80°. Formation energies have the Fermi level at the method's own valence edge, and exchange atoms with fcc Ag and fcc Al. They leave out what the glass itself gained, where undoing the defect shows a gain. If the Ag held all the change, its formal valence would be the charge plus 3. An atom's spin or share is that in its Voronoi cell.", "charges_tried": ["+1", "0", "−1", "−2"], "site": "2 of 6", "place_angstrom": [6.1, 5.06, 1.66], "bonds_of_the_Al_that_was_there_in_r2scan": "O at 1.79, O at 1.81, O at 1.85, O at 1.86, O at 2.04 Å", "the_host_cells_atoms_by_number_of_bonds_in_r2scan": {"Al": {"4": 7, "5": 10, "6": 3}, "O": {"2": 1, "3": 44, "4": 24, "5": 1}, "Zr": {"5": 1, "6": 4, "7": 10, "8": 5}}, "structure_before_relaxing_made_from_the_r2scan_host": {"lattice_angstrom": [[10.906, -0.056, -0.169], [-0.057, 10.584, 0.031], [-0.17, 0.031, 10.558]], "positions_angstrom": {"Al1": [3.55, 3.93, 9.39], "Al2": [6.37, 8.73, 8.16], "Al3": [2.34, 6.41, 5.36], "Al4": [7.37, 2.56, -0.12], "Al5": [3.26, 8.27, 7.89], "Al6": [9.19, 10.02, 7.3], "Al7": [7.34, 7.09, 10.39], "Al8": [6.21, 3.18, 7.43], "Al9": [3.85, 9.82, 2.45], "Al10": [1.69, 1.82, 9.35], "Al11": [5.55, 7.2, 3.31], "Al12": [10.15, 10.46, 10.35], "Al13": [8.52, 5.2, 7.94], "Al14": [10.39, 1.71, 5.35], "Al15": [9.75, 10.48, 2.83], "Al16": [2.32, 9.44, 0.17], "Al17": [3.51, 9.02, 5.2], "Al18": [0.51, 7.87, 9.12], "Al19": [1.7, 11.08, 6.83], "O20": [8.63, 7.05, 11.61], "O21": [9.28, 9.27, 5.56], "O22": [7.06, 4.76, 7.01], "O23": [3.32, 0.02, 4.25], "O24": [10.43, 8.75, 7.73], "O25": [4.67, 5.93, 2.3], "O26": [8.99, 6.41, 6.73], "O27": [6.18, 1.02, -0.25], "O28": [7.41, 1.8, 1.68], "O29": [6.36, 7.21, 7.3], "O30": [5.49, 0.22, 2.3], "O31": [6.04, 6.27, 0.26], "O32": [1.94, 3.55, 8.69], "O33": [9.99, 4.17, 8.03], "O34": [9.24, 3.93, 2.27], "O35": [2.39, 9.46, 6.8], "O36": [4.09, 9.04, 0.71], "O37": [6.7, 1.2, 4.71], "O38": [6.93, 7.88, 4.49], "O39": [4.21, 8.38, 3.57], "O40": [0.64, 4.02, 0.69], "O41": [9.15, 10.62, 1.08], "O42": [0.5, 9.16, -0.08], "O43": [4.7, 9.33, 8.39], "O44": [0.96, 0.86, 5.25], "O45": [6.14, 3.69, 0.49], "O46": [4.06, 6.75, 8.67], "O47": [0.84, 3.34, 3.15], "O48": [7.54, 2.78, 8.6], "O49": [1.65, 8.02, 4.74], "O50": [10.92, 3.38, 5.59], "O51": [9.26, 1.2, 6.61], "O52": [9.32, 6.59, 4.29], "O53": [0.67, 1.4, 7.9], "O54": [0.88, 6.72, 7.64], "O55": [3.35, 5.02, 0.09], "O56": [2.49, 0.24, 9.57], "O57": [-0.05, 6.53, 10.08], "O58": [3.41, 3.38, 2.35], "O59": [6.54, 8.3, 1.95], "O60": [11.32, 0.77, 2.28], "O61": [11.07, 1.51, 10.19], "O62": [7.11, 5.95, 2.95], "O63": [2.27, 8.2, 9.41], "O64": [4.89, 4.11, 8.3], "O65": [5.38, 5.88, 4.95], "O66": [2.07, 9.42, 2.02], "O67": [2.35, 6.92, 1.37], "O68": [2.64, 5.55, 3.83], "O69": [3.66, 2.33, 10.12], "O70": [8.97, 2.99, 10.47], "O71": [9.2, 0.17, 8.93], "O72": [9.46, 1.5, 3.8], "O73": [3.62, 7.45, 6.23], "O74": [7.02, 8.71, 9.83], "O75": [3.27, 2.56, 4.76], "O76": [5.43, 3.31, 5.74], "O77": [3.28, 1.29, 7.22], "O78": [8.42, 4.11, 4.71], "O79": [0.2, 5.95, 2.46], "O80": [8.19, 5.76, 9.53], "O81": [10.3, 8.76, 2.85], "O82": [5.84, 3.52, 2.98], "O83": [8.05, 9.89, 3.18], "O84": [5.15, 9.82, 5.7], "O85": [5.7, 1.45, 7.48], "O86": [7.44, 9.72, 7.21], "O87": [2.92, 5.02, 6.4], "O88": [0.59, 5.84, 5.43], "O89": [3.26, 0.96, 1.84], "Zr90": [4.24, 4.26, 4.19], "Zr91": [4.08, 6.97, 0.2], "Zr92": [8.42, 7.77, 2.87], "Zr93": [4.92, 5.83, 7.11], "Zr94": [7.63, 2.58, 3.56], "Zr95": [2.12, 1.52, 3.42], "Zr96": [1.18, 7.86, 2.78], "Zr97": [10.49, 2.47, 1.46], "Zr98": [7.51, 5.91, 5.24], "Zr99": [4.69, 1.32, 5.65], "Zr100": [6.97, 10.15, 1.22], "Zr101": [7.13, 9.82, 5.18], "Zr102": [10.48, 7.59, 5.98], "Zr103": [9.57, 2.16, 8.51], "Zr104": [4.47, 0.68, 8.89], "Zr105": [0.96, 4.65, 7.22], "Zr106": [4.93, 2.12, 1.46], "Zr107": [10.36, 4.63, 3.93], "Zr108": [2.13, 4.92, 1.82], "Zr109": [9.77, 5.38, 10.95], "Ag110": [6.1, 5.06, 1.66]}}, "gap_in_hse06_ev": 5.45, "gap_in_r2scan_ev": 4.21, "levels": [{"charges": "+1/0", "above_valence_edge_in_hse06_ev": 1.29, "below_conduction_edge_in_hse06_ev": 4.16, "above_valence_edge_in_r2scan_ev": 0.67}, {"charges": "0/−1", "above_valence_edge_in_hse06_ev": 1.93, "below_conduction_edge_in_hse06_ev": 3.52, "above_valence_edge_in_r2scan_ev": 1.21}, {"charges": "−1/−2", "above_valence_edge_in_hse06_ev": 2.42, "below_conduction_edge_in_hse06_ev": 3.03, "above_valence_edge_in_r2scan_ev": 1.8}], "vertical_levels": [{"from_charge": "+1", "to_charge": "0", "above_valence_edge_in_hse06_ev": 2.56, "below_conduction_edge_in_hse06_ev": 2.88}, {"from_charge": "0", "to_charge": "+1", "above_valence_edge_in_hse06_ev": 0.21, "below_conduction_edge_in_hse06_ev": 5.24}, {"from_charge": "0", "to_charge": "−1", "above_valence_edge_in_hse06_ev": 3.12, "below_conduction_edge_in_hse06_ev": 2.33}, {"from_charge": "−1", "to_charge": "0", "above_valence_edge_in_hse06_ev": 0.74, "below_conduction_edge_in_hse06_ev": 4.7}, {"from_charge": "−1", "to_charge": "−2", "above_valence_edge_in_hse06_ev": 3.54, "below_conduction_edge_in_hse06_ev": 1.9}, {"from_charge": "−2", "to_charge": "−1", "above_valence_edge_in_hse06_ev": 1.34, "below_conduction_edge_in_hse06_ev": 4.11}], "u_by_charge_in_hse06_ev": {"0": 0.64, "−1": 0.49}, "states_in_hse06": [{"charge": "+1", "unpaired_electrons": 1, "carriers": "on or beside the defect", "lowest_of_the_charges_tried_at_fermi_levels": "below 1.29 eV", "formation_energy_in_r2scan_ev": 7.83, "correction_included_in_hse06_ev": 0.28, "bonds_of_the_added_Ag": "O at 1.95, O at 1.97, O at 1.99, O at 2.04, O at 2.36 Å", "atoms_with_most_spin": [{"atom": "O25", "spin": 0.77, "from_the_added_atom_angstrom": 2.4, "bonds": "Al at 1.84, Zr at 2.22, Ag at 2.36 Å"}], "other_minima": [{"uncorrected_energy_over_this_in_hse06_ev": 0.48, "unpaired_electrons": 3, "carriers": "some trapped elsewhere in the film"}, {"uncorrected_energy_over_this_in_hse06_ev": 0.65, "unpaired_electrons": 3, "carriers": "some trapped elsewhere in the film"}, {"uncorrected_energy_over_this_in_hse06_ev": 0.87, "unpaired_electrons": 3}], "unpaired_electrons_tried_in_either_method": [1, 3], "starts": {"HSE06": 6, "r²SCAN": 17}, "largest_force_ev_per_angstrom": 0.01, "relaxed_positions_of_atoms_that_moved_over_0.15_angstrom": {"Al11": [5.63, 7.42, 3.25], "O25": [4.59, 6.34, 2.19], "O45": [5.97, 3.54, 0.27], "O58": [3.56, 3.53, 2.32], "O62": [6.98, 6.11, 3.04], "Ag110": [6.37, 4.88, 1.62]}}, {"charge": "0", "unpaired_electrons": 2, "carriers": "on or beside the defect", "lowest_of_the_charges_tried_at_fermi_levels": "above 1.29 eV and below 1.93 eV", "formation_energy_in_r2scan_ev": 8.5, "bonds_of_the_added_Ag": "O at 2.04, O at 2.06, O at 2.15, O at 2.27, O at 2.30 Å", "atoms_with_most_spin": [{"atom": "O25", "spin": 0.72, "from_the_added_atom_angstrom": 2.3, "bonds": "Al at 1.84, Zr at 2.28, Ag at 2.30 Å"}, {"atom": "Ag110", "spin": 0.55}, {"atom": "O31", "spin": 0.24, "from_the_added_atom_angstrom": 2.1, "bonds": "Al at 1.73, Zr at 2.05, Ag at 2.15 Å"}, {"atom": "O45", "spin": 0.14, "from_the_added_atom_angstrom": 2.0, "bonds": "Al at 1.78, Ag at 2.04, Zr at 2.12 Å"}], "other_minima": [{"uncorrected_energy_over_this_in_hse06_ev": 0.08, "unpaired_electrons": 0}], "unpaired_electrons_tried_in_either_method": [0, 2], "starts": {"HSE06": 2, "r²SCAN": 13}, "largest_force_ev_per_angstrom": 0.009, "relaxed_positions_of_atoms_that_moved_over_0.15_angstrom": {"Al11": [5.65, 7.36, 3.25], "O25": [4.66, 6.24, 2.18], "O31": [5.95, 6.37, 0.07], "O45": [5.95, 3.46, 0.21], "O62": [7.08, 6.11, 3.11], "O82": [5.78, 3.32, 3.07], "Ag110": [6.44, 4.91, 1.57]}}, {"charge": "−1", "unpaired_electrons": 1, "carriers": "on or beside the defect", "lowest_of_the_charges_tried_at_fermi_levels": "above 1.93 eV and below 2.42 eV", "formation_energy_in_r2scan_ev": 9.71, "correction_included_in_hse06_ev": -0.05, "bonds_of_the_added_Ag": "O at 2.06, O at 2.11, O at 2.17, O at 2.43 Å", "atoms_with_most_spin": [{"atom": "O25", "spin": 0.48, "from_the_added_atom_angstrom": 2.2, "bonds": "Al at 1.83, Ag at 2.17, Zr at 2.53, Zr at 2.64 Å"}, {"atom": "Ag110", "spin": 0.32}], "other_minima": [{"uncorrected_energy_over_this_in_hse06_ev": 0.06, "unpaired_electrons": 1}], "unpaired_electrons_tried_in_either_method": [1], "starts": {"HSE06": 2, "r²SCAN": 11}, "largest_force_ev_per_angstrom": 0.039, "relaxed_positions_of_atoms_that_moved_over_0.15_angstrom": {"O27": [6.19, 0.88, -0.31], "O31": [5.87, 6.54, -0.13], "O45": [5.94, 3.45, 0.24], "O46": [3.83, 6.65, 8.54], "O62": [7.16, 6.1, 3.18], "O82": [5.67, 3.1, 3.19], "Ag110": [6.53, 4.96, 1.59]}}, {"charge": "−2", "unpaired_electrons": 0, "carriers": "on or beside the defect", "lowest_of_the_charges_tried_at_fermi_levels": "above 2.42 eV", "formation_energy_in_r2scan_ev": 11.51, "correction_included_in_hse06_ev": 0.13, "bonds_of_the_added_Ag": "O at 2.15, O at 2.17, O at 2.43, O at 2.44 Å", "unpaired_electrons_tried_in_either_method": [0, 2], "starts": {"HSE06": 1, "r²SCAN": 11}, "largest_force_ev_per_angstrom": 0.017, "relaxed_positions_of_atoms_that_moved_over_0.15_angstrom": {"Al4": [7.34, 2.43, -0.22], "Al17": [3.65, 9.08, 5.21], "O25": [4.66, 6.19, 2.11], "O27": [6.23, 0.83, -0.35], "O31": [5.93, 6.52, -0.26], "O45": [5.9, 3.37, 0.16], "O46": [3.85, 6.65, 8.54], "O49": [1.46, 7.95, 4.73], "O62": [7.15, 6.11, 3.2], "O69": [3.54, 2.24, 10.06], "O74": [7.19, 8.78, 9.81], "O82": [5.68, 3.15, 3.18], "Ag110": [6.63, 4.93, 1.46]}}]}